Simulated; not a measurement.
{"formula": "CaYRu2In4", "space_group": "Amm2", "property": "magnetic ground state among collinear orders", "method": {"name": "r²SCAN", "program": "dft", "known_error": "On metals with no moment on V to Ni or in an f shell in our tests, it told rightly whether a magnet has a net moment or is an antiferromagnet in 4 of 7, gave moments to 7 of 18 that have no magnetic order, and made weak magnets' moments several times too large. Its competing phases and elements may have used any of our builds. Put on one zero, their energies agreed within 0.13 meV per atom in nine of ten, but about one magnetic run in fifty ended in another state."}, "notes": ["The moments are spins alone, and a site's is that within a sphere whose radius is about 0.4 of its atom's shortest bond.", "A label such as Ru1 counts that element's sites, in the structure's order.", "The polarisation is averaged over about 0.1 eV."], "caution": "Some of these results are doubtful; see the notes after them.", "structure": {"cell": {"a": 8.588, "b": 3.94, "c": 10.377}, "sites": [["Ca", "2a", 0, 0, 0], ["Y", "2b", 0.5, 0, 0.1317], ["Ru", "2a", 0, 0, 0.28], ["Ru", "2b", 0.5, 0, 0.8409], ["In", "4c", 0.2052, 0, 0.7088], ["In", "4c", 0.2932, 0, 0.4157]], "relaxed_in": "r²SCAN", "starting_structure": "a calculated one from the Open Quantum Materials Database"}, "values": {"magnetic_order": "ferromagnetic", "kind_of_order_is_decided_in_this_method": false, "net_moment_μB_per_formula_unit": 0.19, "magnetisation_T": 0.013, "site_moments_μB": {"Ru1": 0.37, "Ru2": -0.09}, "spin_polarisation_at_fermi_level_percent": 5, "list_of_orders": [{"order": "parallel spins", "energy_meV_per_magnetic_atom": 0}, {"order": "spins opposed in all of the Ru1–Ru1 pairs at 5.55 Å and none at 8.59 Å", "energy_meV_per_magnetic_atom": 0.2}, {"order": "spins opposed in all of the Ru1–Ru1 pairs at 5.55 Å and all at 8.59 Å", "energy_meV_per_magnetic_atom": 1.6}, {"order": "spins opposed in none of the Ru1–Ru1 pairs at 5.55 Å and all at 8.59 Å", "energy_meV_per_magnetic_atom": 1.8}]}, "ground_state": {"method": "r²SCAN", "program": "dft", "energy_above_hull_meV_per_atom": 101}, "notes_on_the_results": {"notes": ["By their coarse meshes of k-points, the list's energies can be several meV off.", "The magnetic order is undecided, since the lowest states are too close to rank with confidence. The values are for one of them. DFT often gives a metal weak moments that the real one lacks, so this one's may not be real.", "This is the lowest state found from 12 collinear starts. The list's distances and energies, per magnetic atom, are from rougher runs with fewer k-points, on the structure relaxed from parallel spins. With the full k-points, and relaxed only where that promised a gain, the best other state lies 0.9 meV per magnetic atom higher. The list leaves out the state without moments, which lies at +8.6. The atoms that count as magnetic here are half of the Ru.", "The ground state leaves out spin–orbit coupling, which is strong on Ru, and can change or remove the moments, and with them the order and any gap."]}}